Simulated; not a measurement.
{"material": "amorphous In₂O₃ on monolayer MoS₂", "family": "amorphous insulators on monolayer channels", "design": {"channel": "MoS2", "host": "In", "guest": null, "share": 0.1, "nitrogen": 0}, "what": "one periodic stack of amorphous In₂O₃ and monolayer MoS₂, with two interfaces", "formula": "In52Mo12H8O82S24", "method": "A stack is periodic, with one perfect trigonal prismatic sheet of 12 formula units between the two faces of a film of the insulator. The film was melted and quenched alone by the learned potential PET-MAD, with every mass set to 25 u, and four hydrogens on each face, which extra anions balance (two H₂O in an oxide). Restraints kept it within 21 Å, the anions apart, and each hydrogen on an anion near its face. That potential, with D3's dispersion, laid the sheet on the film and set the stack's height. Then r²SCAN+rVV10 relaxed its atoms for up to about eight steps at Γ, and r²SCAN at one other k-point lined up the sheet and the film's middle by the potentials at their atoms. The insulator's edges are medians over 6 cells of the glass alone, which PET-MAD quenched and r²SCAN relaxed. They are from PBE0 with 1/ε∞ of exact exchange, in one snapshot of PET-MAD's zero-point and 300 K vibrations. The sheet is cut from the 2H crystal, as r²SCAN+rVV10 relaxes that. Its edges are the free sheet's in HSE06, each moved as spin–orbit coupling moves r²SCAN's. The code is our DFT code, but for the crystal, the spin–orbit shifts and the glass's ε∞, which are VASP's.", "check_against_measurements": {"summary": "This method failed its check, against 20 barriers for holes by photoemission on MoS₂ and WS₂ of one or more layers. A change of insulator was 1.31 eV off (root mean square), where 0.5 was allowed and predicting no change gives 1.28. The values were 1.0 eV off, and the worst, one each of TiO₂ and ZnO, 2.5 eV. Three changes of channel on silica were 0.95 eV off, against 0.57. Six conduction edges by internal photoemission were from 0.4 eV too low to 1.4 eV too high. These figures are from before hydrogen was tethered to the anions in the melt. The channel's gap, which the barrier for electrons subtracts, is unchecked, as are the density, the permittivity and the bonds.", "properties": {}}, "caveats": ["The barriers rest on the dipoles of the film's faces, which the potential and the assumed amount of hydrogen set, and the standard errors leave that out. The potential feels no long-range field, and nothing keeps a film unpolarised. So a stack's barriers are for the film's middle, between faces whose own can differ by 2 eV. An insulator that is grown on a sheet may meet it quite differently, and its screening of the sheet's gap isn't included.", "A stack has a gap if r²SCAN gives it over 0.3 eV at its one k-point. The others are averaged in, and the mean is unsound if they are the majority.", "By our own rule, a cell is partly crystallised if its cations' strongest Bragg peak is over half a perfect crystal's. Glassy ones have 0.15 to 0.4 of it, and some lie between.", "The hybrid's gaps of these glasses can miss those of real films by about 2 eV either way. Silica's is 9.9 eV against a measured 8.9 (Afanas'ev and Stesmans, 2000).", "The quick quench leaves defects in some films, such as molecules of water, or silicon with under four anions."], "this_stack": {"electron_barrier_ev": -1.166, "hole_barrier_ev": 1.43, "r2scan_gap_at_one_k_point_ev": 1.255}, "mean_of_all_stacks": {"electron_barrier_ev": -0.743, "hole_barrier_ev": 1.008, "percent_with_a_gap": 100.0}, "partly_crystallised": false, "strongest_bragg_peak_of_the_cations": 0.241, "closest_pair_across_without_hydrogen": {"atoms": "S–O", "angstrom": 2.77}, "hydrogens_on_no_anion": 0, "oxygens_with_two_or_more_hydrogens": 0, "quench_ps": 14.4, "structure_from_learned_potential": {"lattice_angstrom": [[11.0, 0.0, 0.0], [-5.5, 9.526, 0.0], [0.0, 0.0, 25.628]], "sites_fractional": [["Mo", 0.186, 0.6885, 0.066], ["S", 0.852, 0.3549, 0.0063], ["S", 0.8534, 0.3557, 0.1277], ["Mo", 0.3527, 0.0222, 0.0673], ["S", 0.0189, 0.6889, 0.0059], ["S", 0.0203, 0.6881, 0.1276], ["Mo", 0.1864, 0.1891, 0.068], ["S", 0.8535, 0.8577, 0.0077], ["S", 0.8546, 0.8571, 0.1286], ["Mo", 0.3545, 0.5221, 0.0673], ["S", 0.0204, 0.1879, 0.0065], ["S", 0.0196, 0.19, 0.1284], ["Mo", 0.5191, 0.8546, 0.0668], ["S", 0.1874, 0.521, 0.0059], ["S", 0.1862, 0.5212, 0.1258], ["Mo", 0.5183, 0.355, 0.0684], ["S", 0.1864, 0.0224, 0.007], ["S", 0.1864, 0.0218, 0.1285], ["Mo", 0.687, 0.6896, 0.068], ["S", 0.3532, 0.3558, 0.0078], ["S", 0.3523, 0.3565, 0.1291], ["Mo", 0.8538, 0.0234, 0.068], ["S", 0.5214, 0.6883, 0.0069], ["S", 0.5198, 0.69, 0.1281], ["Mo", 0.6856, 0.1888, 0.0674], ["S", 0.3537, 0.8566, 0.0058], ["S", 0.3517, 0.8545, 0.1273], ["Mo", 0.854, 0.5221, 0.0672], ["S", 0.519, 0.1899, 0.0069], ["S", 0.5196, 0.1882, 0.1285], ["Mo", 0.0203, 0.8555, 0.0675], ["S", 0.6851, 0.5209, 0.0083], ["S", 0.6881, 0.523, 0.1279], ["Mo", 0.019, 0.3539, 0.0666], ["S", 0.6866, 0.0225, 0.0066], ["S", 0.6846, 0.0212, 0.1275], ["O", 0.7503, 0.9329, 0.7289], ["O", 0.1237, 0.9863, 0.3427], ["In", 0.6172, 0.3898, 0.8403], ["In", 0.9273, 0.4307, 0.6738], ["O", 0.9409, 0.0068, 0.5994], ["O", 0.099, 0.4787, 0.6191], ["O", 0.6707, 0.212, 0.2972], ["O", 0.1341, 0.0016, 0.4451], ["O", 0.8878, 0.219, 0.6454], ["In", 0.716, 0.9782, 0.2533], ["O", 0.8157, 0.7046, 0.9089], ["O", 0.681, 0.593, 0.6995], ["O", 0.638, 0.4501, 0.3503], ["In", 0.6915, 0.7634, 0.8629], ["In", 0.8598, 0.5463, 0.3714], ["O", 0.4804, 0.3972, 0.6015], ["O", 0.1152, 0.5481, 0.7265], ["In", 0.4594, 0.7716, 0.3195], ["O", 0.11, 0.1674, 0.6911], ["O", 0.4953, 0.0786, 0.5733], ["O", 0.167, 0.5657, 0.2378], ["O", 0.6888, 0.9578, 0.8664], ["O", 0.142, 0.5867, 0.835], ["O", 0.1675, 0.297, 0.4101], ["O", 0.1893, 0.1071, 0.7867], ["In", 0.6682, 0.6403, 0.3038], ["O", 0.7169, 0.4603, 0.546], ["O", 0.8347, 0.163, 0.2178], ["O", 0.1709, 0.8646, 0.5994], ["In", 0.2759, 0.269, 0.6288], ["O", 0.9251, 0.6088, 0.6324], ["In", 0.9968, 0.8779, 0.2734], ["In", 0.96, 0.428, 0.8018], ["O", 0.653, 0.9458, 0.3318], ["O", 0.3375, 0.1337, 0.6632], ["O", 0.5573, 0.032, 0.6764], ["O", 0.5648, 0.6635, 0.5075], ["In", 0.5429, 0.729, 0.5801], ["In", 0.2606, 0.458, 0.272], ["O", 0.3403, 0.3526, 0.3196], ["O", 0.5276, 0.4394, 0.9014], ["In", 0.1761, 0.6395, 0.4513], ["O", 0.3242, 0.4168, 0.6924], ["In", 0.3537, 0.4805, 0.3929], ["O", 0.0806, 0.685, 0.3896], ["In", 0.9002, 0.0464, 0.6729], ["In", 0.3572, 0.9542, 0.2528], ["In", 0.5386, 0.8925, 0.7359], ["O", 0.9928, 0.2514, 0.7983], ["O", 0.4155, 0.3786, 0.4541], ["O", 0.3231, 0.9003, 0.4648], ["In", 0.9435, 0.8146, 0.6151], ["O", 0.0287, 0.4256, 0.4786], ["In", 0.1252, 0.1815, 0.3305], ["O", 0.8122, 0.2453, 0.5438], ["In", 0.5793, 0.7747, 0.438], ["In", 0.3627, 0.9652, 0.6383], ["In", 0.1371, 0.666, 0.3088], ["In", 0.6892, 0.5057, 0.6282], ["O", 0.8076, 0.298, 0.4054], ["O", 0.7172, 0.7039, 0.5965], ["O", 0.6512, 0.9446, 0.5538], ["In", 0.8258, 0.742, 0.7514], ["In", 0.8267, 0.0495, 0.8012], ["O", 0.0615, 0.3175, 0.2989], ["In", 0.5273, 0.0136, 0.4992], ["In", 0.2563, 0.0689, 0.8565], ["O", 0.9669, 0.8793, 0.6936], ["O", 0.5856, 0.227, 0.4805], ["O", 0.4413, 0.6756, 0.7383], ["In", 0.556, 0.3379, 0.4193], ["In", 0.6927, 0.1409, 0.6089], ["O", 0.2726, 0.5868, 0.3362], ["O", 0.489, 0.8718, 0.2413], ["In", 0.017, 0.3052, 0.5597], ["In", 0.1774, 0.0149, 0.7161], ["O", 0.6379, 0.4788, 0.25], ["In", 0.503, 0.4989, 0.745], ["O", 0.6962, 0.3197, 0.6494], ["O", 0.6234, 0.9832, 0.4367], ["O", 0.8702, 0.8852, 0.8166], ["O", 0.8693, 0.7386, 0.3424], ["O", 0.2394, 0.2007, 0.9077], ["In", 0.4994, 0.273, 0.5465], ["O", 0.1032, 0.0927, 0.2501], ["In", 0.882, 0.3171, 0.2716], ["O", 0.6441, 0.0876, 0.7802], ["In", 0.2802, 0.5773, 0.6783], ["In", 0.6425, 0.1094, 0.3693], ["O", 0.3761, 0.1434, 0.2454], ["In", 0.96, 0.6843, 0.8611], ["O", 0.3769, 0.7323, 0.6196], ["In", 0.1109, 0.6544, 0.5888], ["O", 0.4653, 0.1504, 0.374], ["O", 0.3366, 0.4332, 0.8034], ["In", 0.2695, 0.9633, 0.3915], ["O", 0.9282, 0.08, 0.3714], ["O", 0.0889, 0.6869, 0.5132], ["In", 0.5227, 0.2874, 0.2948], ["In", 0.1646, 0.9112, 0.514], ["O", 0.4771, 0.6195, 0.2591], ["O", 0.9423, 0.8221, 0.5319], ["In", 0.746, 0.6441, 0.5082], ["O", 0.2852, 0.1278, 0.5353], ["In", 0.8459, 0.9587, 0.526], ["O", 0.5495, 0.6621, 0.3662], ["O", 0.9854, 0.1503, 0.4936], ["O", 0.3584, 0.6418, 0.4405], ["O", 0.2707, 0.8852, 0.7155], ["O", 0.7869, 0.8288, 0.2565], ["In", 0.1763, 0.2824, 0.7605], ["In", 0.2106, 0.2237, 0.484], ["In", 0.1819, 0.7509, 0.7779], ["O", 0.3319, 0.8693, 0.3315], ["O", 0.7677, 0.5224, 0.4455], ["O", 0.1633, 0.8537, 0.8547], ["In", 0.9472, 0.9114, 0.3979], ["O", 0.4005, 0.8319, 0.8074], ["O", 0.8216, 0.3666, 0.743], ["O", 0.4786, 0.6499, 0.8856], ["O", 0.2072, 0.3221, 0.5611], ["In", 0.96, 0.2436, 0.4239], ["In", 0.5358, 0.0098, 0.8521], ["In", 0.8158, 0.3863, 0.4893], ["O", 0.928, 0.5089, 0.3014], ["O", 0.8308, 0.4596, 0.858], ["O", 0.966, 0.6787, 0.7796], ["In", 0.6145, 0.2251, 0.7244], ["O", 0.7911, 0.8322, 0.4545], ["O", 0.6577, 0.6034, 0.8072], ["O", 0.5231, 0.317, 0.7672], ["O", 0.4753, 0.1515, 0.8658], ["In", 0.3438, 0.6177, 0.822], ["O", 0.1354, 0.81, 0.2516], ["H", 0.4942, 0.674, 0.2275], ["H", 0.2006, 0.1126, 0.2445], ["H", 0.5999, 0.4853, 0.2171], ["H", 0.1986, 0.6232, 0.207], ["H", 0.1967, 0.2479, 0.8904], ["H", 0.4754, 0.5581, 0.8918], ["H", 0.4389, 0.3553, 0.9097], ["H", 0.7543, 0.6159, 0.9263]]}, "structure_after_r2scan": {"lattice_angstrom": [[11.0, 0.0, 0.0], [-5.5, 9.526, 0.0], [0.0, 0.0, 25.628]], "sites_fractional": [["Mo", 0.233, 0.6745, 0.0665], ["S", 0.8995, 0.3402, 0.0072], ["S", 0.9, 0.3424, 0.1291], ["Mo", 0.4001, 0.0087, 0.0682], ["S", 0.0654, 0.6758, 0.0062], ["S", 0.0676, 0.6741, 0.1283], ["Mo", 0.2323, 0.175, 0.07], ["S", 0.9015, 0.8449, 0.0092], ["S", 0.9022, 0.8417, 0.1308], ["Mo", 0.4013, 0.5081, 0.0681], ["S", 0.0659, 0.1734, 0.0087], ["S", 0.0657, 0.1769, 0.131], ["Mo", 0.5661, 0.8409, 0.0677], ["S", 0.2337, 0.506, 0.0066], ["S", 0.2348, 0.5085, 0.1279], ["Mo", 0.5665, 0.341, 0.0695], ["S", 0.2333, 0.0104, 0.0079], ["S", 0.2339, 0.0074, 0.13], ["Mo", 0.7351, 0.6758, 0.0693], ["S", 0.3987, 0.3389, 0.0093], ["S", 0.4003, 0.3428, 0.1307], ["Mo", 0.9003, 0.009, 0.0703], ["S", 0.5693, 0.6748, 0.0075], ["S", 0.5671, 0.6758, 0.1293], ["Mo", 0.733, 0.1748, 0.0688], ["S", 0.4008, 0.8432, 0.0061], ["S", 0.3976, 0.8397, 0.1277], ["Mo", 0.9006, 0.5082, 0.0677], ["S", 0.5672, 0.1759, 0.0077], ["S", 0.5666, 0.1737, 0.1301], ["Mo", 0.0676, 0.8422, 0.0687], ["S", 0.732, 0.5073, 0.0083], ["S", 0.7358, 0.5084, 0.1295], ["Mo", 0.0662, 0.3408, 0.0684], ["S", 0.735, 0.0088, 0.0079], ["S", 0.7299, 0.006, 0.1294], ["O", 0.7358, 0.9337, 0.7282], ["O", 0.1124, 0.991, 0.3418], ["In", 0.6028, 0.3901, 0.8397], ["In", 0.9166, 0.4332, 0.6739], ["O", 0.9326, 0.0133, 0.5994], ["O", 0.0915, 0.4876, 0.6176], ["O", 0.6589, 0.2192, 0.2965], ["O", 0.1223, 0.0058, 0.4444], ["O", 0.8795, 0.2247, 0.6448], ["In", 0.7057, 0.9838, 0.2523], ["O", 0.7968, 0.7001, 0.9091], ["O", 0.6682, 0.595, 0.6997], ["O", 0.6271, 0.4557, 0.3496], ["In", 0.6771, 0.7646, 0.8634], ["In", 0.8486, 0.5528, 0.3709], ["O", 0.4681, 0.3975, 0.6021], ["O", 0.1027, 0.5495, 0.7261], ["In", 0.4489, 0.7776, 0.3188], ["O", 0.0982, 0.1698, 0.692], ["O", 0.4838, 0.0809, 0.5727], ["O", 0.1524, 0.5682, 0.2363], ["O", 0.6731, 0.9581, 0.8661], ["O", 0.1287, 0.5865, 0.8349], ["O", 0.1575, 0.302, 0.4096], ["O", 0.1803, 0.1091, 0.7866], ["In", 0.6568, 0.6464, 0.303], ["O", 0.7067, 0.4658, 0.5458], ["O", 0.8268, 0.1705, 0.2183], ["O", 0.1583, 0.862, 0.598], ["In", 0.2632, 0.271, 0.6292], ["O", 0.9095, 0.611, 0.6333], ["In", 0.9853, 0.8823, 0.2724], ["In", 0.9465, 0.4274, 0.8025], ["O", 0.643, 0.9516, 0.331], ["O", 0.3211, 0.13, 0.661], ["O", 0.5468, 0.0367, 0.6758], ["O", 0.5548, 0.6711, 0.5084], ["In", 0.5383, 0.7385, 0.5814], ["In", 0.2483, 0.4642, 0.2714], ["O", 0.3295, 0.3583, 0.3186], ["O", 0.5226, 0.4427, 0.9029], ["In", 0.1658, 0.6444, 0.4499], ["O", 0.3123, 0.4205, 0.6919], ["In", 0.3434, 0.4851, 0.3918], ["O", 0.0697, 0.6908, 0.3886], ["In", 0.8885, 0.0505, 0.6732], ["In", 0.3468, 0.9619, 0.2527], ["In", 0.5227, 0.8929, 0.7344], ["O", 0.9784, 0.2506, 0.7985], ["O", 0.4059, 0.3845, 0.4535], ["O", 0.3103, 0.9013, 0.4644], ["In", 0.9322, 0.8197, 0.6153], ["O", 0.0185, 0.4308, 0.4781], ["In", 0.1141, 0.1862, 0.3296], ["O", 0.8045, 0.2554, 0.5444], ["In", 0.5685, 0.779, 0.4376], ["In", 0.3506, 0.9622, 0.6374], ["In", 0.1262, 0.6719, 0.3077], ["In", 0.6766, 0.5081, 0.6284], ["O", 0.7965, 0.303, 0.4049], ["O", 0.7075, 0.7081, 0.5976], ["O", 0.6449, 0.9529, 0.5539], ["In", 0.8124, 0.7446, 0.7515], ["In", 0.8107, 0.0493, 0.8009], ["O", 0.0501, 0.3231, 0.2992], ["In", 0.5149, 0.0177, 0.4983], ["In", 0.2419, 0.0691, 0.8574], ["O", 0.9545, 0.8822, 0.6938], ["O", 0.5755, 0.2314, 0.4803], ["O", 0.4284, 0.6764, 0.7397], ["In", 0.5457, 0.3423, 0.4187], ["In", 0.6823, 0.1449, 0.6083], ["O", 0.2612, 0.5929, 0.3356], ["O", 0.4783, 0.8789, 0.2411], ["In", 0.008, 0.3096, 0.5592], ["In", 0.1657, 0.0159, 0.716], ["O", 0.6237, 0.4859, 0.2482], ["In", 0.4897, 0.5017, 0.7451], ["O", 0.6858, 0.323, 0.6491], ["O", 0.6113, 0.9872, 0.436], ["O", 0.8564, 0.8869, 0.8168], ["O", 0.8578, 0.7436, 0.3414], ["O", 0.2279, 0.2021, 0.9086], ["In", 0.4882, 0.2759, 0.5463], ["O", 0.0916, 0.0971, 0.2494], ["In", 0.8714, 0.324, 0.2714], ["O", 0.6287, 0.0872, 0.7796], ["In", 0.2691, 0.5821, 0.6781], ["In", 0.6313, 0.1144, 0.3683], ["O", 0.3665, 0.1512, 0.2442], ["In", 0.944, 0.6849, 0.861], ["O", 0.384, 0.7469, 0.625], ["In", 0.0803, 0.649, 0.5851], ["O", 0.4539, 0.1542, 0.374], ["O", 0.3247, 0.4341, 0.8041], ["In", 0.2574, 0.9672, 0.3908], ["O", 0.9173, 0.0853, 0.3711], ["O", 0.0689, 0.6885, 0.5096], ["In", 0.5113, 0.295, 0.294], ["In", 0.1519, 0.9146, 0.5129], ["O", 0.4642, 0.6252, 0.2582], ["O", 0.9303, 0.8267, 0.532], ["In", 0.7343, 0.6483, 0.5075], ["O", 0.2748, 0.1306, 0.5336], ["In", 0.8377, 0.965, 0.5253], ["O", 0.5386, 0.6677, 0.3658], ["O", 0.9759, 0.1565, 0.4931], ["O", 0.3477, 0.6449, 0.4404], ["O", 0.2601, 0.8862, 0.7157], ["O", 0.7752, 0.834, 0.2555], ["In", 0.1637, 0.2834, 0.7615], ["In", 0.2013, 0.2289, 0.4831], ["In", 0.1677, 0.7513, 0.7782], ["O", 0.3219, 0.8756, 0.3309], ["O", 0.756, 0.5273, 0.4449], ["O", 0.1478, 0.8538, 0.8549], ["In", 0.9355, 0.9157, 0.397], ["O", 0.386, 0.8323, 0.8073], ["O", 0.8101, 0.365, 0.743], ["O", 0.4644, 0.6525, 0.887], ["O", 0.1972, 0.3246, 0.561], ["In", 0.9502, 0.2493, 0.4231], ["In", 0.5211, 0.0108, 0.8511], ["In", 0.8053, 0.3916, 0.4885], ["O", 0.9166, 0.5153, 0.3008], ["O", 0.8167, 0.4598, 0.8573], ["O", 0.9522, 0.6807, 0.7795], ["In", 0.6028, 0.2271, 0.7238], ["O", 0.7801, 0.8369, 0.4539], ["O", 0.6438, 0.6058, 0.8072], ["O", 0.5111, 0.3193, 0.7661], ["O", 0.4619, 0.1532, 0.8655], ["In", 0.3312, 0.6189, 0.8227], ["O", 0.1252, 0.8157, 0.2508], ["H", 0.4825, 0.6792, 0.2264], ["H", 0.1894, 0.1183, 0.2433], ["H", 0.5772, 0.4925, 0.2174], ["H", 0.1866, 0.6298, 0.2065], ["H", 0.1758, 0.2419, 0.8931], ["H", 0.4606, 0.5613, 0.894], ["H", 0.4333, 0.3595, 0.9112], ["H", 0.7309, 0.6076, 0.923]]}, "definitions": "The barrier for holes is the channel's valence edge less the insulator's, and that for electrons is the insulator's conduction edge less the channel's. By our own rule, the glass's valence edge passes over one filled level for every 20 anions, which in oxides usually puts it 0.2 to 0.7 eV under the highest, and with nitrogen can put it further. Its conduction edge passes over up to as many empty levels that are spread over fewer than ten atoms.", "run_times": ["r²SCAN and HSE06 on the channel in our DFT code, 2 runs (3 to 12 atoms): 8 to 30 s each on 16 vCPUs (AMD EPYC, Intel Xeon).", "melt, quench and vibrations of the glass with PET-MAD, 6 runs (115 atoms): 1,498 to 3,510 s each on 4 vCPUs (AMD EPYC, Intel Xeon).", "r²SCAN relaxation of the glass in our DFT code, 6 runs (115 atoms): 99 to 531 s each on 16 vCPUs (AMD EPYC, Intel Xeon).", "levels of the glass in our DFT code, once with HSE06 and twice with dielectric-dependent PBE0, 6 runs (115 atoms): 359 to 813 s each on 16 vCPUs (AMD EPYC, Intel Xeon).", "melt and quench of the film with PET-MAD, 16 runs (142 atoms): 1,908 to 4,315 s each on 4 vCPUs (AMD EPYC).", "relaxation of the sheet on the film with PET-MAD and D3, 16 runs (178 atoms): 395 to 1,092 s each on 4 vCPUs (AMD EPYC).", "r²SCAN+rVV10 relaxation of the stack in our DFT code, 16 runs (178 atoms): 59 to 210 s each on 16 vCPUs (AMD EPYC, Intel Xeon)."]}